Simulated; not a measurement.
{"formula": "PbTaSe2", "space_group": "P-6m2", "property": "relaxed structure and ground state", "method": {"name": "r²SCAN", "program": "dft", "spin_orbit_shift_from": {"band gap": "r²SCAN+SOC", "formation energy": "r²SCAN+SOC"}, "in_general": "The crystal is relaxed with density functional theory in a plane-wave PAW code, using r²SCAN, a meta-GGA functional, with spin. DFT starts from a learned potential's guess (PET-MAD or PET-OMat) where that lies near the starting structure, and from the starting structure too where the guess goes far. A few collinear magnetic orders are tried wherever a moment survives, and the relaxation keeps the starting symmetry unless such an order lowers it. All this is at 0 K, for perfectly ordered crystals, without zero-point energy, spin–orbit coupling, a Hubbard U or long-range dispersion forces."}, "values": {"volume_Å3_per_atom": 24.51, "density_g_per_cm3": 9.25, "formation_energy_eV_per_atom": -0.766, "cohesive_energy_eV_per_atom": 4.72, "band_gap_eV": 0.0, "formation_energy_with_spin_orbit_eV_per_atom": -0.755, "band_gap_with_spin_orbit_eV": 0.0, "magnetic_order": "none"}, "structure": {"cell": {"a": 3.468, "c": 9.415}, "sites": [["Pb", "1a", 0, 0, 0], ["Ta", "1d", "1/3", "2/3", 0.5], ["Se", "2g", 0, 0, 0.325]], "relaxed_in": "r²SCAN", "starting_structure": "a measured one from the Crystallography Open Database", "before_relaxation": {"space_group": "P-6m2", "cell": {"a": 3.44, "c": 9.35}, "sites": [["Pb", "1a", 0, 0, 0], ["Ta", "1d", "1/3", "2/3", 0.5], ["Se", "2g", 0, 0, 0.31]]}}, "measured": ["Measured at an unlisted temperature: a = 3.440 Å and c = 9.350 Å (Physica B and C (Netherland) 99, 121, 1980; COD 1537921). The relaxed volume is 2.3% larger. In the measured cell, the relaxed fractional coordinates put every atom within 0.14 Å of its measured place. One Pb atom's 2 nearest Se in the measured crystal lie at a mean of 2.90 Å, and in the relaxed one the same atoms lie at a mean of 3.06 Å. One Ta atom's 6 nearest Se in the measured crystal lie at a mean of 2.66 Å, and in the relaxed one the same atoms lie at a mean of 2.59 Å. Either the calculation or the measurement may be at fault, since published coordinates are often much less sure than the cell."], "notes_on_the_results": {"notes": ["Relaxed PbTaSe₂: space group P-6m2, 4 atoms in the primitive cell, 24.51 Å³ per atom, 9.25 g/cm³", "Neighbours: Pb has 2 Se at 3.06 Å (180° apart) and 6 Pb at 3.47 Å. Ta has 6 Se at 2.59 Å and 6 Ta at 3.47 Å [TaSe₆ trigonal prism]. Se has 3 Ta at 2.59 Å and 1 Pb at 3.06 Å.", "DFT ends in this structure both from the starting structure and from a learned potential's guess.", "Formation energy: −0.766 eV per atom, from fcc Pb (space group Fm-3m), bcc Ta (space group Im-3m) and trigonal Se (space group P3_121).", "Magnetism: no moments. No lower state came from starting with parallel spins.", "Band gap (r²SCAN): none, so it is a metal. The density of states at the Fermi level, averaged over about 0.1 eV, is 0.44 per eV per atom.", "In r²SCAN it is a metal with spin–orbit coupling and without it. The coupling lowers the density of states at the Fermi level by 0.01 per eV per atom, to 0.43.", "In r²SCAN the coupling raises the formation energy by 0.011 eV per atom, to −0.755."]}, "run_times": {"this_calculation": ["r²SCAN single point, 5 runs (4 atoms): from 7 s (400 k-points, light settings) to 11 s (400 k-points, spin-polarised, light settings) on 4 vCPUs (AMD EPYC), summing to 49 s.", "r²SCAN relaxation, 2 runs (4 atoms, 5 steps): 8 s (192 k-points) and 15 s (484 k-points) on 4 vCPUs (AMD EPYC).", "r²SCAN relaxation (4 atoms, 2,527 k-points, 5 steps): 16 s on 16 vCPUs (AMD EPYC).", "r²SCAN single point with band energies (4 atoms, 605 k-points, bands at 184 k-points): 18 s on 4 vCPUs (AMD EPYC).", "r²SCAN single point with density of states (4 atoms, 1,734 k-points): 22 s on 4 vCPUs (AMD EPYC).", "r²SCAN+SOC single point with density of states (4 atoms, 1,734 k-points): 16 s on 16 vCPUs (AMD EPYC).", "Together these used 16 vCPU-minutes."]}}